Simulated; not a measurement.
{"formula": "Cu3Ga3SiSe8", "space_group": "P-4", "property": "point defect", "of": {"defect": "Cr on Cu's site", "site": ["Cu", "1a", 0, 0, 0]}, "method": {"name": "HSE06 supercell at one k-point, with the atoms held where r²SCAN left them after a search in PBEsol, and corrected for its size", "program": "VASP 6.6.1, with our DFT code for the band gap and the permittivities, and pydefect 0.10.1 for the correction", "known_error": "Twelve levels of V to Ni in five semiconductors, none an oxide or halide, lay 0.2 eV too near the valence band on average and up to 0.75."}, "notes": ["VASP then ran HSE06 on four of the defect's structures and on the perfect cell, with the atoms held. Those are the states that were stable in r²SCAN or might become so, with any other spin that lay lowest in PBEsol but that neither of the two could hold, and the hybrid hasn't tested any other charge. The valence-band top is the perfect cell's highest level, moved by r²SCAN's step from its k-point to the true top, and the gap of 2.0 eV is HSE06's by our DFT code.", "Where Cr has a partly filled d or f shell, its levels are less sure, since its structures and spins come from semilocal functionals, and a hybrid too can misplace such a shell.", "Only the nearest neighbours are listed, so longer bonds may be left out.", "The remaining notes are on the crystal's structure and ground state.", "r²SCAN puts Cu's and Ag's filled d levels too high, so such a compound's gap is typically 0.6 to 1.1 eV too narrow, and can close."], "values": {"host_band_gap_eV": 1.98, "stable_charges": [1, 0], "transition_levels": [{"charges": "+1/0", "above_valence_band_eV": 0.88, "below_conduction_band_eV": 1.1}]}, "structure": {"cell": {"a": 5.612, "c": 10.688}, "sites": [["Cu", "1a", 0, 0, 0], ["Cu", "2g", 0, 0.5, 0.2611], ["Ga", "1c", 0.5, 0.5, 0], ["Ga", "2g", 0, 0.5, 0.7418], ["Si", "1b", 0, 0, 0.5], ["Se", "4h", 0.2479, 0.2488, 0.3895], ["Se", "4h", 0.247, 0.7483, 0.1297]], "relaxed_in": "r²SCAN", "starting_structure": "a calculated one from the Materials Project"}, "ground_state": {"method": "r²SCAN", "program": "our DFT code", "energy_above_hull_meV_per_atom": 6, "magnetic_order": "none"}, "notes_on_the_results": {"notes": ["Charges from +3 to −1 were calculated, in a supercell of 60 atoms whose images lie 11.2 Å apart. There, at one mean-value k-point, away from Γ, VASP relaxed 29 defect structures with PBEsol, and then, with r²SCAN, the best at each charge that the defect held. A relaxation stops, often at its first step in the second functional, once it is predicted to gain under 4 meV more in the first or 8 meV in the second, and that gain is counted. One that runs out of steps may have up to 50 meV left. The size correction (after Kumagai and Oba) uses a static permittivity of 10.4 to 11.1 by axis. Of two sites it is on the one that is lowest at a charge of +3, by 0.02 eV in PBEsol. Its other charges were started only there, and on another site its levels may differ.", "As the Fermi level rises through the gap, the defect's charge goes from +1 to 0. (+1/0) lies 0.88 eV above the valence-band top and 1.10 eV below the conduction-band bottom. No negative state was found to be stable in the gap.", "Counting from the valence-band top, the study from r²SCAN's energies, in the same gap, has (+1/0) at 0.93 eV.", "At a charge of +1, with four unpaired electrons and 94% of the atoms' spin on one Cr, it has 4 Se at 2.51 Å, where Cu had 4 Se at 2.42 Å. At a charge of 0, with five unpaired electrons and 93% of the atoms' spin on one Cr, it has 4 Se at 2.53 Å, where Cu had 4 Se at 2.42 Å.", "In HSE06 some of the charge is in a band at a charge of +2 and −1, so those are left out."]}, "run_times": {"this_property": ["Our DFT code, r²SCAN single point (15 atoms, 36 k-points): 15 s on 4 vCPUs (Intel Xeon).", "Our DFT code, HSE06 single point with band energies (15 atoms, 75 k-points, bands at 2 k-points): 3.5 min on 16 vCPUs (AMD EPYC).", "Our DFT code, r²SCAN single point with band energies (15 atoms, 75 k-points, bands at 4 k-points): 22 s on 4 vCPUs (Intel Xeon).", "Our DFT code, r²SCAN DFPT Γ-point phonons, permittivity and Born charges with their ground state (15 atoms, 64 k-points, 216-point k-mesh for the density and further k-points of its own for the field's response): 3.0 min on 16 vCPUs (Intel Xeon).", "pydefect, finite-size charge corrections, 33 runs: 1 to 3 s each on 4 vCPUs (AMD EPYC), summing to 72 s.", "Its runs, timed or not, include those on the perfect crystal, and the semilocal search for the defect's structures."]}}